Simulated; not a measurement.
{"formula": "Fe2NbV3(PO4)6", "space_group": "P1", "property": "band gap and magnetic moments under pressure", "method": {"name": "r²SCAN+U (U = 2.5 eV on Fe and 1 eV on V), from cells of slightly less and more volume with the shape and atoms relaxed, at 0 K", "program": "dft", "known_error": "In our tests of r²SCAN on nine mostly stiff crystals without moments, the gap's dE/d ln V was on average 1.0 eV from the measured one and its dE/dP 7 meV per GPa, though a soft crystal's error per GPa can be many times that, and those tests say nothing of a magnet's slopes."}, "notes": ["The remaining notes are on the crystal's structure and ground state.", "In our tests on oxides, the gap in r²SCAN with a U missed measured ones by 0.5 eV on average, and was about as often too wide as too narrow.", "r²SCAN+U can choose the wrong magnetic order, or give one to a crystal that really has none.", "With a U, an order of the d orbitals can distort a crystal far more than it really does."], "caution": "The crystal's structure or ground state is in some doubt; see the notes after the results.", "structure": {"cell": {"a": 8.447, "b": 8.586, "c": 8.601, "alpha": 60.08, "beta": 60.72, "gamma": 60.69}, "sites": [["Fe", "1a", 0, 0, 0], ["Fe", "1a", 0.4983, 0.5027, 0.5057], ["Nb", "1a", 0.3556, 0.3556, 0.3559], ["V", "1a", 0.1398, 0.1383, 0.1421], ["V", "1a", 0.6429, 0.6419, 0.6413], ["V", "1a", 0.8555, 0.8595, 0.8584], ["P", "1a", 0.0395, 0.7512, 0.461], ["P", "1a", 0.2445, 0.5429, 0.9509], ["P", "1a", 0.4546, 0.035, 0.7543], ["P", "1a", 0.5444, 0.9532, 0.2474], ["P", "1a", 0.7533, 0.459, 0.037], ["P", "1a", 0.9463, 0.2458, 0.5417], ["O", "1a", 0.0086, 0.8038, 0.6182], ["O", "1a", 0.0551, 0.9103, 0.2654], ["O", "1a", 0.0869, 0.736, 0.9463], ["O", "1a", 0.1105, 0.3178, 0.4909], ["O", "1a", 0.1835, 0.3842, 0.9949], ["O", "1a", 0.2433, 0.589, 0.4359], ["O", "1a", 0.2562, 0.0525, 0.9105], ["O", "1a", 0.3149, 0.491, 0.115], ["O", "1a", 0.3877, 0.9981, 0.1803], ["O", "1a", 0.4072, 0.5624, 0.7601], ["O", "1a", 0.4331, 0.2359, 0.5904], ["O", "1a", 0.4912, 0.1156, 0.3171], ["O", "1a", 0.4988, 0.8866, 0.6819], ["O", "1a", 0.5572, 0.7625, 0.4111], ["O", "1a", 0.5897, 0.4332, 0.2373], ["O", "1a", 0.6104, 0.0062, 0.8149], ["O", "1a", 0.6812, 0.4989, 0.887], ["O", "1a", 0.7402, 0.9496, 0.0918], ["O", "1a", 0.7523, 0.4068, 0.5594], ["O", "1a", 0.8078, 0.6166, 0.0086], ["O", "1a", 0.8906, 0.6757, 0.4991], ["O", "1a", 0.9104, 0.2627, 0.0573], ["O", "1a", 0.9443, 0.0877, 0.7354], ["O", "1a", 0.9919, 0.1842, 0.3858]], "relaxed_in": "r²SCAN+U (U = 2.5 eV on Fe and 1 eV on V)", "starting_structure": "a calculated one from the Materials Project"}, "values": {"gap_slope_with_pressure_meV_per_GPa": -17.8, "gap_slope_with_log_volume_eV": 2.4, "least_direct_gap_slope_with_log_volume_eV": 2.41, "log_moment_slope_with_log_volume": 0.06, "hydrostatic_bulk_modulus_GPa": 135}, "ground_state": {"method": "r²SCAN+U", "program": "dft", "energy_above_hull_meV_per_atom": 24, "band_gap_eV": 1.49, "magnetic_order": "ferrimagnetic", "kind_of_order_is_decided_in_this_method": false}, "notes_on_the_results": {"notes": ["With 2% less and more volume (steps of 0.02 in ln V), and the shape and atoms relaxed, in the same magnetic order, the pressure changes by +2.83 and −2.56 GPa, which is a bulk modulus of 135 GPa. Each 1% of volume changes a by 0.33%, b by 0.44% and c by 0.45%, and the angles too.", "The r²SCAN+U gap changes by −47 meV when squeezed and by +49 meV when stretched, so dE/d ln V is 2.40 eV and dE/dP is −17.8 meV per GPa.", "The gap stays direct, so the least direct gap has nearly the same slope.", "The integral of the spin density's size, which is 0.39 μB per atom, changes by −0.13% when squeezed and by +0.12% when stretched, so d ln m/d ln V is 0.06. The net moment doesn't change.", "The remaining notes are on the crystal's structure and ground state.", "The crystal's relaxation began in space group R3 with 36 atoms in the primitive cell, and didn't keep that symmetry.", "The magnetic order is undecided, since the lowest states are too close to rank with confidence."]}, "run_times": {"this_property": ["r²SCAN+U relaxation in a fixed cell, 9 runs (36 atoms, 108 k-points, spin-polarised): from 7.2 min (3 steps) to 21 min (6 steps) on 16 vCPUs (AMD EPYC), summing to 2.0 h.", "r²SCAN+U single point with band energies, 3 runs (36 atoms, 108 k-points, bands at 53 k-points, spin-polarised): 2.2 to 3.6 min each on 16 vCPUs (AMD EPYC), summing to 9.3 min.", "Together these used 34 vCPU-hours."]}}